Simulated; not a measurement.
{"formula": "Co3VSe4", "space_group": "R3m", "property": "magnetic ground state among collinear orders", "method": {"name": "r²SCAN", "program": "dft", "known_error": "On insulators without a U in our tests, it told rightly whether a magnet has a net moment or is an antiferromagnet in 124 of 135, missed measured ordered moments by 0.4 μB on average, and gave an order to 9 of 22 that really have none. Its competing phases and elements may have used any of our builds. Put on one zero, their energies agreed within 0.13 meV per atom in nine of ten, but about one magnetic run in fifty ended in another state."}, "notes": ["The moments are spins alone, and a site's is that within a sphere whose radius is about 0.4 of its atom's shortest bond.", "A label such as Se1 counts that element's sites, in the structure's order.", "r²SCAN's large moments can open a gap in a chalcogenide or pnictide of Fe, Co or Ni that is really a metal, as FeSe is, though a real gap may also be over twice as wide.", "r²SCAN puts the magnetic metals Cr, Fe and Co too low in energy beside many of their compounds, so this crystal's energy above the hull may be too high."], "caution": "Some of these results are doubtful; see the notes after them.", "values": {"magnetic_order": "antiferromagnetic", "kind_of_order_is_decided_in_this_method": true, "net_moment_μB_per_formula_unit": 0.0, "site_moments_μB": {"Co": [1.8, -1.8], "V": [0.17, -0.17], "Se1": [0.05, -0.05]}, "list_of_orders_from_another_structure_or_filling": [{"order": "spins opposed in half of the Co–Co pairs at 3.88 Å and all at 5.49 Å (no moment on V)", "energy_meV_per_magnetic_atom": -31}, {"order": "spins opposed in 2/3 of the Co–Co pairs at 3.88 Å and 1/3 at 5.49 Å (no moment on V)", "energy_meV_per_magnetic_atom": -27}, {"order": "Co opposed to V (spins opposed in all of the Co–V pairs at 2.75 Å, none of the Co–Co pairs at 3.88 Å and none at 5.49 Å) (0.8 μB on V)", "energy_meV_per_magnetic_atom": 0}]}, "structure": {"cell": {"a": 7.935, "c": 9.18}, "sites": [["Co", "9b", 0.1634, 0.8366, 0], ["V", "3a", 0, 0, 0.1851], ["Se", "3a", 0, 0, 0.9227], ["Se", "9b", 0.1651, 0.8349, 0.2605]], "relaxed_in": "r²SCAN", "starting_structure": "a calculated one from the Alexandria database"}, "ground_state": {"method": "r²SCAN", "program": "dft", "energy_above_hull_meV_per_atom": 33}, "notes_on_the_results": {"notes": ["By their coarse meshes of k-points, the list's energies can be several meV off.", "The runs in the list of orders had another structure, spin state or filling of the orbitals than the ground state, so their energies don't measure the coupling of its spins.", "The crystal's relaxation began in space group P-43m with 8 atoms in the primitive cell, and didn't keep that symmetry.", "Spins are opposed in all of the Co–Co pairs at 3.82 Å and in none at 3.89 Å. The spins form alternating (001) layers, 3.1 Å apart. In the usual cubic axes of the undistorted crystal, they are (111) layers.", "This is the lowest state found from seven collinear starts. The list's distances and energies, per Co, are from rougher runs with fewer k-points, on the structure to which parallel spins first relaxed. The order that ends lowest has half of Co–V at 2.75 Å, half of Co–Co at 3.88 Å and all at 5.49 Å opposed. With the two compared states relaxed and with the full k-points, this state lies 16.8 meV per Co below the state whose large Co spins are parallel. The list leaves out further states, from +27 up. In the list, the state at 0 is a metal.", "Parallel spins gain 55 meV per Co by a distortion that changes the crystal's symmetry, to which an opposed order led, and the comparison allows for that."]}}